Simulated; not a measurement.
{"formula": "Y3Cu2Ge4", "space_group": "C2/m", "property": "Bader charges", "method": {"name": "r²SCAN, with Bader's analysis of the density", "program": "our DFT code", "known_error": "In our tests on over 100 crystals, our DFT code's and VASP's mean charges of an element differed by 0.01 e in the median, and by about 0.3 e at most, in perchlorates, where our DFT code's match a calculation with all the electrons."}, "notes": ["Sites are numbered by element in the order of the structure's list, and are given only where an element's atoms differ by 0.05 e or more.", "A Bader charge is not an oxidation state: in a salt it's usually smaller, and in an alloy it also counts how the atoms share the space.", "Our own script averages the atoms' charges, and gives any maximum of the density on a bond between two like atoms of a non-metal or metalloid to those atoms.", "Electrons between the atoms, as in an electride, count as an atom's unless the density has a maximum there."], "structure": {"cell": {"a": 10.743, "b": 4.151, "c": 8.118, "beta": 101.91}, "sites": [["Y", "2a", 0, 0, 0], ["Y", "4i", 0.3388, 0, 0.3321], ["Cu", "4i", 0.3892, 0, 0.7157], ["Ge", "4i", 0.0626, 0, 0.3859], ["Ge", "4i", 0.2872, 0, 0.9402]], "relaxed_in": "r²SCAN", "starting_structure": "a calculated one from the Alexandria database"}, "values": {"mean_charges_e": {"Y": 1.7, "Cu": -0.55, "Ge": -1.0}, "charges_of_unlike_sites_e": {"Ge1": -1.04, "Ge2": -0.96}, "mean_basin_volumes_Å3": {"Y": 16.0, "Cu": 17.3, "Ge": 23.6}}, "ground_state": {"method": "r²SCAN", "program": "our DFT code", "energy_above_hull_meV_per_atom": 0, "magnetic_order": "none"}, "run_times": {"this_property": ["Our DFT code, r²SCAN single point with Bader charges (9 atoms, 480 k-points): 16 s on 16 vCPUs (AMD EPYC)."]}}